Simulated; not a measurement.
{"formula": "BaSnS2", "space_group": "P2_1/c", "property": "relaxed structure and ground state", "method": {"name": "r²SCAN", "program": "ABINIT 10.8.3", "in_general": "The crystal is relaxed with density functional theory in ABINIT, a plane-wave PAW code, using r²SCAN, a meta-GGA functional, with spin. DFT starts from a learned potential's guess (PET-MAD or PET-OMat) where that lies near the starting structure, and from the starting structure too where the guess goes far. A few collinear magnetic orders are tried wherever a moment survives, and the relaxation keeps the starting symmetry unless such an order lowers it. All this is at 0 K, for perfectly ordered crystals, without zero-point energy, spin–orbit coupling, a Hubbard U or long-range dispersion forces. ABINIT's PAW files are the JTH set, which was made with PBE."}, "values": {"volume_Å3_per_atom": 29.91, "density_g_per_cm3": 4.44, "formation_energy_eV_per_atom": -1.493, "band_gap_eV": 1.94, "least_direct_gap_eV": 2.01, "magnetic_order": "none"}, "structure": {"cell": {"a": 6.136, "b": 12.378, "c": 6.334, "beta": 95.93}, "sites": [["Ba", "4e", 0.056, 0.1213, 0.2576], ["Sn", "4e", 0.4614, 0.6313, 0.7091], ["S", "4e", 0.1223, 0.1233, 0.7643], ["S", "4e", 0.4318, 0.6649, 0.1118]], "relaxed_in": "r²SCAN", "starting_structure": "a measured one from the Crystallography Open Database", "before_relaxation": {"space_group": "P2_1/c", "cell": {"a": 6.085, "b": 12.14, "c": 6.236, "beta": 97.06}, "sites": [["Ba", "4e", 0.0567, 0.1204, 0.2589], ["Sn", "4e", 0.4588, 0.6307, 0.6982], ["S", "4e", 0.1249, 0.1239, 0.7668], ["S", "4e", 0.4301, 0.6619, 0.1084]]}}, "measured": ["Measured at an unlisted temperature: a = 6.085 Å, b = 12.140 Å, c = 6.236 Å and β = 97.06° (Iglesias and Steinfink, Acta Crystallographica B 29, 1480, 1973; COD 2106986). The relaxed volume is 4.7% larger. In the measured cell, the relaxed fractional coordinates put every atom within 0.07 Å of its measured place."], "notes_on_the_results": {"notes": ["Relaxed BaSnS₂: space group P2_1/c, 16 atoms in the primitive cell, 29.91 Å³ per atom, 4.44 g/cm³", "Neighbours: Ba has 6 S at 3.19 to 3.23 Å. Sn has 3 S (1 at 2.54, 1 at 2.60 and 1 at 2.61 Å) [SnS₃ trigonal pyramid]. S1 has 1 Sn at 2.54 Å and 4 Ba (3 at 3.19 and 1 at 3.22 Å). S2 has 2 Sn at 2.60 and 2.61 Å (112° apart) and 2 Ba at 3.21 and 3.23 Å.", "Formation energy: −1.493 eV per atom, from bcc Ba (space group Im-3m), grey Sn (space group Fd-3m) and orthorhombic S₈ (space group Fddd).", "Magnetism: no moments survive from a start with parallel spins.", "Band gap (r²SCAN): 1.94 eV, indirect, from a point near k = (0.48, 0, −0.33) to the zone-boundary point k = (0.5, 0, 0). The least direct gap is 2.01 eV, at the zone-boundary point k = (0.5, 0, 0). Here k is in the reciprocal axes of the conventional cell."]}, "run_times": {"this_calculation": ["ABINIT, r²SCAN single point, 2 runs (16 atoms): 5.9 min (12 k-points, spin-polarised, light settings) and 6.6 min (48 k-points) on 16 vCPUs (AMD EPYC).", "The learned potential PET-OMat, finite-difference Hessian to precondition DFT's relaxation (16 atoms): 10 s on 4 vCPUs (AMD EPYC).", "ABINIT, r²SCAN relaxation (16 atoms, 12 k-points, 4 steps): 16 min on 16 vCPUs (AMD EPYC).", "ABINIT, r²SCAN single point with band energies (16 atoms, 18 k-points, bands at 134 k-points): 18 min on 16 vCPUs (AMD EPYC).", "Together these used 13 vCPU-hours."]}}